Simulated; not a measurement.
{"formula": "C20H10Cl2N2O2", "space_group": "P-1", "property": "effective masses", "method": {"name": "r²SCAN+rVV10 without spin–orbit coupling or phonons, as the bare bands' conductivity masses, averaged over each edge's carriers at 300 K", "program": "The DFT code and BoltzTraP2 26.3.1"}, "notes": ["A carrier's mass is the harmonic mean over directions.", "The distance to the next band is the least at one k-point, among the states within 0.1 eV of the edge.", "Values are capped at 50 mₑ. A heavier mass is only rough, and the interpolation's noise can make it far too light.", "Coordinates of k are in the reciprocal axes of the conventional cell."], "caution": "The crystal's structure or ground state is in some doubt; see the notes after the results.", "values": {"electron_mass_mₑ": 3.1, "electron_masses_by_direction_mₑ": {"at 4° from b": 1.4, "at 3° from a": 4.3, "at 2° from the normal to the ab plane": 29}, "electron_density_of_states_mass_mₑ": 2.9, "effective_density_of_conduction_states_at_300_K_per_cm3": 1.2e+20, "conduction_bottom_at": "zone-boundary point k = (0.5, −0.5, 0)", "distance_to_the_next_conduction_band_eV": 1.12, "hole_mass_mₑ": 13, "hole_masses_by_direction_mₑ": {"at 3° from [1−10]": 6.5, "at 21° from [110]": 17, "at 2° from the normal to the ab plane": "over 50"}, "hole_density_of_states_mass_mₑ": 12, "effective_density_of_valence_states_at_300_K_per_cm3": 1e+21, "valence_top_at": "near k = (−0.31, 0.04, 0.23)", "distance_to_the_next_valence_band_eV": 0.82}, "structure": {"cell": {"a": 3.732, "b": 5.75, "c": 16.685, "alpha": 84.47, "beta": 83.89, "gamma": 90.22}, "sites": [["C", "2i", 0.0182, 0.4104, 0.2245], ["C", "2i", 0.0617, 0.3178, 0.3039], ["C", "2i", 0.0581, 0.5663, 0.6303], ["C", "2i", 0.0717, 0.3959, 0.076], ["C", "2i", 0.1071, 0.3868, 0.9307], ["C", "2i", 0.1529, 0.2896, 0.1553], ["C", "2i", 0.1554, 0.3726, 0.7871], ["C", "2i", 0.1739, 0.2861, 0.0068], ["C", "2i", 0.2212, 0.3488, 0.6442], ["C", "2i", 0.2704, 0.25, 0.7204], ["H", "2i", 0.0257, 0.6383, 0.5692], ["H", "2i", 0.1922, 0.1508, 0.3126], ["H", "2i", 0.3094, 0.1203, 0.0134], ["H", "2i", 0.3505, 0.1259, 0.8674], ["H", "2i", 0.4003, 0.0835, 0.7305], ["O", "2i", 0.3312, 0.1075, 0.1621], ["N", "2i", 0.2135, 0.2793, 0.8627], ["Cl", "2i", 0.3731, 0.2, 0.5618]], "relaxed_in": "r²SCAN+rVV10", "starting_structure": "a measured one from the Crystallography Open Database"}, "ground_state": {"method": "r²SCAN+rVV10", "program": "dft", "energy_above_hull_meV_per_atom": 244, "magnetic_order": "none"}, "notes_on_the_results": {"notes": ["Holes, whose edge lies at a point near k = (−0.31, 0.04, 0.23): 6.48 mₑ at 3° from [1−10], 17.0 at 21° from [110] and 57 at 2° from the normal to the ab plane, with a harmonic mean of 13.0. Their density-of-states mass, with all bands and valleys, is 11.8 mₑ. At the edge's own wavevector, the next band lies 0.94 eV lower. Among the states within 0.1 eV of the edge, that vertical distance falls to about 0.82 eV.", "The remaining notes are on the crystal's structure and ground state.", "In our tests on crystals of molecules, so narrow a gap in r²SCAN+rVV10 was typically 25 to 40% narrower than HSE06's, which may itself be too narrow."], "on_the_method": {"known_error": "We have no test on crystals of molecules or on bands as narrow as its electrons' and holes', whose masses depend strongly on the functional, and whose real carriers often hop as small polarons."}}, "run_times": {"this_property": ["r²SCAN+rVV10 single point with band energies, 6 runs (36 atoms, 30 k-points): from 5 s (bands at 1 k-point) to 36 s (bands at 287 k-points) on 16 vCPUs, summing to 1.9 min.", "BoltzTraP2, band interpolation and Boltzmann transport (36 atoms, 2 bands, 395 irreducible k-points): 4 s on 4 vCPUs (AMD EPYC).", "Together these used 30 vCPU-minutes."]}}